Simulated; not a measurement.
{"conductor": "MoSi2 (C11b)", "boundary": "(112)[1-10] symmetric tilt boundary", "disorientation_deg": 60, "guest": "Ta in place of Si", "series": ["The resistance that guests add to the (112)[1-10] symmetric tilt boundary of MoSi2 (C11b)", "The resistance that Ta adds to conductors' grain boundaries"], "method": "Landauer transmission at zero bias between two semi-infinite perfect crystals, from plane-wave PAW DFT in our DFT code, in r²SCAN, PBEsol and LAK (the meta-GGA of Lebeda, Aschebrock and Kümmel), all on one structure. The junction's potential comes from a slab of 428 atoms, with about 25 Å or more of each crystal, k-points that span 38 Å or more, a Gaussian smearing of 0.1 eV and no search for lower electronic states. Each crystal's potential comes from a bulk run of its own. The plane waves fade out smoothly around 450 eV in r²SCAN, 300 eV in PBEsol and 570 eV in LAK. The conductance per area, G, is averaged over the electrons' energies at 300 K, with the atoms at rest, and is summed over 850 inequivalent k-points in r²SCAN, which the program refined. With G₁ and G₂ the perfect crystals' ballistic conductances, the specific resistance is 1/G − (1/G₁ + 1/G₂)/2, a formula that takes the arriving electrons' directions to be randomised. 1 fΩ m² is 10⁻¹⁵ Ω m². Those sizes and methods are of the cell with 1.22 guests per nm². The clean boundary has the same cutoffs, in its own repeat.", "structure_found_by": "The clean boundary is flat, ordered and at 0 K. 1,605 trials on interatomic potentials, ranked by the learned potential PET-MAD, proposed its forms, at the crystal's own composition. r²SCAN relaxed the best in a periodic bicrystal, whose boundaries are about 14 Å apart, and this is the lowest that ended soundly, or the simplest that ties with it. It was then set between two perfect crystals at r²SCAN's lattice, which were held at the offset of that bicrystal's grains, and r²SCAN relaxed the 21 Å between them again, in a slab with about 7 Å or more of each. At 1.22 guests per nm², a learned potential proposed the guest's sites, r²SCAN relaxed 4 of them, and the lowest sound one was taken. Every cell was relaxed as a bicrystal with guests at one of its two boundaries, whose grains could part and slide, and then between perfect crystals as the clean one was. The guests are an ordered array, and not a random one. The dilute guest had no moment over 0.1 μB, so no cell has spin.", "tests": "On 15 ordered grain boundaries in 11 conductors, 25 Å of each crystal in the slab changed the resistance by at most 0.5%. Relaxing a region about 10 Å thicker around each of those boundaries changed its resistance by at most 2%. As a second code, SIESTA with TBtrans repeated 200 of our smaller ordered boundaries in PBEsol, on the same structures and by the same formula. Of those, 95 had a guest, and 183 were drawn at random. It gave no result on 2 more. Our DFT code's whole resistance differed from SIESTA's by a median 1.3%, and by at most 20%. In seven null tests, in which the guest was the host's own atom in a shaken supercell, the resistance came within 1.5% of the clean boundary's, and our margin for a real change is twice that. Without the refined run, what the guests add in the main method moved by a median 0.2% of the clean boundary's resistance, and by at most 3%, in 51 cells of 19 cases. A null test at copper's coherent twin was then 3.6% off, so without that run the margin is 7% at a boundary that reflects under a tenth. None of those 51 cells was of this crystal.", "lab_check": "We found no usable measurement of what a known amount of an impurity adds to a boundary's resistance. On elemental metals' clean boundaries this method missed its lab check, as in earlier studies, since real polycrystals resisted up to several times as much.", "the_dilute_site": {"about": "In r²SCAN, PBEsol and RPBE, on r²SCAN's structures, scaled to each method's lattice, at a fixed length and at 0 K. A negative energy favours the boundary over the guest's lowest such site in the bulk. This crystal's defects settle slowly with the cell, but for Si sites at this twin the errors of the bulk's cell and of the boundary's mostly cancel. In 20 tests, twice the area moved such an energy by about 0.04 eV on average (3 to 6% of the mean size), and by 0.2 eV at most. The lab check above isn't of these energies.", "sort": "in place of Si", "distance_from_the_boundary's_plane_A": 0.0, "segregation_energy_eV": {"r²SCAN": -2.15, "PBEsol": -2.27, "RPBE": -2.09}}, "by_coverage": [{"guests_per_nm2": 1.22, "guests'_spacing_along_their_rows_and_between_those_A": [9.1, 9.1], "doubts": ["Some of these results are doubtful; see the notes after them."], "results": {"r²SCAN": {"specific_resistance_fOhm_m2": 13.0, "conductance_per_fOhm_m2": 0.04828, "perfect_crystal's_ballistic_conductance_per_fOhm_m2": 0.13, "percent_of_channels_reflected": 62.8, "program's_estimate_of_the_k_sum's_error_in_the_conductance_percent": 1.0}, "PBEsol": {"specific_resistance_fOhm_m2": 11.5, "conductance_per_fOhm_m2": 0.05433, "perfect_crystal's_ballistic_conductance_per_fOhm_m2": 0.144, "percent_of_channels_reflected": 62.4, "program's_estimate_of_the_k_sum's_error_in_the_conductance_percent": 1.0}, "LAK": {"specific_resistance_fOhm_m2": 15.2, "conductance_per_fOhm_m2": 0.04208, "perfect_crystal's_ballistic_conductance_per_fOhm_m2": 0.116, "percent_of_channels_reflected": 63.8, "program's_estimate_of_the_k_sum's_error_in_the_conductance_percent": 1.0}}, "clean_boundary's_specific_resistance_fOhm_m2": {"r²SCAN": 14.8, "PBEsol": 13.7, "LAK": 16.4}, "added_resistance_fOhm_m2": {"r²SCAN": -1.8, "PBEsol": -2.2, "LAK": -1.2}, "added_as_percent_of_the_clean": {"r²SCAN": -12, "PBEsol": -16, "LAK": -7}, "agreement": "All 3 methods with a value have it lower the resistance, by 7% to 16%.", "in_r²SCAN": {"guest's_neighbours_within_1.25_times_its_shortest_bonds_A": {"Si": [2.61, 2.71, 2.71, 2.71, 2.71], "Mo": [2.76, 2.76, 2.93, 2.93]}, "widening_over_the_clean_boundary_A": 0.05, "grains'_slide_from_the_start_A": 0.0, "largest_change_in_a_distance_under_3.5_A_from_the_start_A": 0.01, "guest's_Bader_charge_e": 1.09}, "notes_on_the_results": {"doubts": ["The methods differ by more than twofold on what the guest adds, so its size is unsettled.", "In r²SCAN and PBEsol and LAK this cell or the clean one lacks the second, refined self-consistent run, so their difference is less sure.", "That matters more in this crystal. ", "In the transmission's longer slab r²SCAN leaves a force of 0.11 eV/Å on a relaxed atom.", "In r²SCAN, PBEsol and LAK: a crystal has few channels. "]}}], "the_boundary": {"about": "In r²SCAN, for the clean boundary in the periodic bicrystal. A bond joins unlike atoms within 3.28 Å. An atom is disturbed if its neighbours lie, as a root mean square, over a tenth of the shortest bond from their places in either grain.", "lattice_constants_A": [3.202, 3.202, 7.818], "energy_J_m2": 1.623, "excess_volume_A3_per_A2": 0.39, "repeat's_area_A2": 20.5, "the_boundary's_plane_is": "a mirror", "disturbed_atoms_per_nm2": 34.2, "net_bonds_missing_per_nm2": 9.8, "shortest_distances_A": {"bicrystal": {"Mo–Mo": 3.16, "Mo–Si": 2.44, "Si–Si": 2.26}, "bulk": {"Mo–Mo": 3.2, "Mo–Si": 2.6, "Si–Si": 2.58}}}, "structure_at_1.22_guests_per_nm2": {"guest's_place_among_the_atoms_between_counted_from_0": 64, "repeat_in_the_plane_A": [[9.056, 0.0, 0.0], [4.528, 9.0347, 0.0]], "lower_crystal": {"fills_the_heights_below_A": 3.788, "vectors_A": [[0.0, 4.5174, 0.0], [-4.528, 0.0, 0.0], [2.264, 1.1347, 1.9591]], "atoms_A": [["Mo", 7.923, 3.951, 6.07], ["Si", 7.923, 1.683, 7.384], ["Si", 7.923, -0.546, 8.675]]}, "atoms_between_A": [["Mo", 5.659, 2.815, 4.113], ["Mo", 10.187, 2.814, 4.114], ["Mo", 5.659, 7.331, 4.112], ["Mo", 10.187, 7.331, 4.113], ["Si", 7.924, 6.215, 4.751], ["Si", 3.395, 6.215, 4.751], ["Si", 3.394, 1.698, 4.751], ["Si", 7.924, 1.698, 4.751], ["Si", 5.659, 0.543, 5.418], ["Si", 1.131, 0.546, 5.429], ["Si", 5.659, 5.061, 5.42], ["Si", 10.187, 5.06, 5.419], ["Mo", 7.924, 3.947, 6.076], ["Mo", 3.395, 3.947, 6.076], ["Mo", 7.922, 8.465, 6.074], ["Mo", 12.452, 8.465, 6.074], ["Si", 10.187, 7.348, 6.714], ["Si", 5.659, 7.348, 6.701], ["Si", 5.659, 2.828, 6.712], ["Si", 10.187, 2.831, 6.716], ["Si", 3.396, 1.675, 7.389], ["Si", 7.922, 1.675, 7.389], ["Si", 3.393, 6.197, 7.394], ["Si", 7.925, 6.198, 7.394], ["Mo", 5.659, 0.56, 8.014], ["Mo", 5.659, 5.077, 8.014], ["Mo", 10.187, 5.077, 8.021], ["Mo", 1.131, 0.566, 8.035], ["Si", 3.398, 3.965, 8.682], ["Si", 7.92, 3.965, 8.682], ["Si", 12.454, 8.487, 8.689], ["Si", 7.92, 8.487, 8.69], ["Si", 5.659, 7.331, 9.288], ["Si", 10.187, 2.794, 9.342], ["Si", 10.187, 7.328, 9.356], ["Si", 5.659, 2.814, 9.361], ["Mo", 7.917, 6.219, 10.008], ["Mo", 3.401, 6.219, 10.008], ["Mo", 3.392, 1.695, 10.012], ["Mo", 7.926, 1.695, 10.012], ["Si", 5.659, 0.551, 10.541], ["Si", 10.187, 5.074, 10.548], ["Si", 5.659, 5.09, 10.566], ["Si", 1.131, 0.585, 10.694], ["Si", 7.917, 8.481, 11.343], ["Si", 12.456, 8.481, 11.342], ["Si", 3.397, 3.956, 11.347], ["Si", 7.92, 3.956, 11.347], ["Mo", 5.659, 7.306, 11.869], ["Mo", 5.659, 2.814, 11.889], ["Mo", 10.187, 7.337, 11.896], ["Mo", 10.187, 2.849, 11.912], ["Si", 3.375, 1.736, 12.696], ["Si", 7.943, 1.736, 12.696], ["Si", 3.343, 6.28, 12.742], ["Si", 7.975, 6.28, 12.743], ["Si", 5.659, 0.504, 12.966], ["Si", 10.187, 5.023, 12.986], ["Si", 5.659, 4.988, 12.987], ["Mo", 3.357, 4.007, 14.124], ["Si", 5.658, 7.628, 14.124], ["Mo", 7.961, 4.007, 14.124], ["Mo", 8.029, 8.505, 14.124], ["Mo", 12.344, 8.505, 14.124], ["Ta", 1.13, 1.199, 14.124], ["Si", 5.659, 4.988, 15.262], ["Si", 10.187, 5.023, 15.262], ["Si", 5.659, 0.504, 15.283], ["Si", 7.975, 6.28, 15.506], ["Si", 3.343, 6.28, 15.506], ["Si", 3.375, 1.736, 15.553], ["Si", 7.943, 1.736, 15.553], ["Mo", 10.187, 2.849, 16.337], ["Mo", 10.187, 7.337, 16.353], ["Mo", 5.659, 2.814, 16.36], ["Mo", 5.659, 7.306, 16.38], ["Si", 3.397, 3.956, 16.902], ["Si", 7.921, 3.956, 16.902], ["Si", 7.918, 8.481, 16.906], ["Si", 12.456, 8.481, 16.906], ["Si", 1.131, 0.585, 17.555], ["Si", 5.659, 5.09, 17.683], ["Si", 10.187, 5.074, 17.7], ["Si", 5.659, 0.551, 17.708], ["Mo", 3.392, 1.695, 18.237], ["Mo", 7.926, 1.695, 18.237], ["Mo", 7.917, 6.219, 18.241], ["Mo", 3.401, 6.219, 18.241], ["Si", 5.659, 2.814, 18.888], ["Si", 10.187, 7.328, 18.893], ["Si", 10.187, 2.794, 18.907], ["Si", 5.659, 7.331, 18.961], ["Si", 7.92, 8.488, 19.559], ["Si", 12.454, 8.487, 19.56], ["Si", 3.398, 3.965, 19.567], ["Si", 7.921, 3.965, 19.567], ["Mo", 1.131, 0.566, 20.214], ["Mo", 10.187, 5.077, 20.227], ["Mo", 5.659, 0.56, 20.235], ["Mo", 5.659, 5.077, 20.235], ["Si", 7.925, 6.198, 20.855], ["Si", 3.393, 6.197, 20.855], ["Si", 3.397, 1.675, 20.86], ["Si", 7.922, 1.675, 20.86], ["Si", 5.659, 7.349, 21.548], ["Si", 10.187, 7.348, 21.535], ["Si", 5.659, 2.828, 21.537], ["Si", 10.187, 2.831, 21.533], ["Mo", 3.395, 3.947, 22.173], ["Mo", 7.924, 3.947, 22.173], ["Mo", 7.923, 8.465, 22.174], ["Mo", 12.452, 8.465, 22.174], ["Si", 1.131, 0.546, 22.82], ["Si", 5.659, 0.543, 22.831], ["Si", 5.659, 5.061, 22.828], ["Si", 10.187, 5.06, 22.83], ["Si", 3.395, 6.215, 23.498], ["Si", 7.924, 6.215, 23.498], ["Si", 3.395, 1.698, 23.498], ["Si", 7.924, 1.698, 23.498], ["Mo", 10.187, 2.814, 24.135], ["Mo", 5.659, 2.815, 24.136], ["Mo", 5.659, 7.332, 24.136], ["Mo", 10.187, 7.331, 24.135]], "upper_crystal": {"fills_the_heights_above_A": 24.46, "vectors_A": [[0.0, -4.5174, 0.0], [4.528, 0.0, 0.0], [-2.264, -1.1347, 1.9591]], "atoms_A": [["Mo", 3.395, -2.814, 18.26], ["Si", 3.395, -0.546, 19.574], ["Si", 3.395, 1.683, 20.865]]}}, "run_times": ["r²SCAN relaxation between two leads, in our DFT code (53 atoms): 12 s on one H200.", "r²SCAN relaxation of a bicrystal and its third vector, in our DFT code (168 atoms): 99 s on 32 vCPUs (AMD EPYC).", "r²SCAN relaxation of a bicrystal and its third vector, in our DFT code (168 atoms): 9 s on one H200.", "r²SCAN relaxation between two leads, in our DFT code (212 atoms): 731 s on 32 vCPUs (Intel Xeon).", "r²SCAN transmission in our DFT code, 2 runs (107 to 428 atoms): 742 to 23,605 s each on 32 vCPUs (Intel Xeon).", "PBEsol transmission in our DFT code, 2 runs (107 to 428 atoms): 229 to 26,157 s each on 32 vCPUs (AMD EPYC, Intel Xeon).", "LAK transmission in our DFT code, 2 runs (107 to 428 atoms): 1,507 to 24,140 s each on 32 vCPUs (AMD EPYC, Intel Xeon)."]}